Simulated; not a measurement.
{"reaction": "S(NEt2)2 → S(NHEt)(NEt2) + C2H4", "what": "Loss of an alkene from NEt2 in bis(diethylamido)sulfur, in the gas", "ligands": {"NEt2": "diethylamido", "NHEt": "ethylamido"}, "about": "Each species is calculated as one uncharged molecule in vacuum, in its lowest form found, whatever its form in a real solid, liquid or vapour. Molecules are chosen to fill series, and some have never been made.", "series": ["Loss of an alkene from NEt2 in M(NEt2)2, in the gas", "Loss of an alkene from X in SX2, in the gas"], "method": {"program": "The DFT code, in Gaussian basis sets, with all electrons and scalar relativity (X2C).", "structures": "Shapes, conformers and spins were searched with the learned potential OrbMol-v2. The lowest few of each spin were then relaxed in PBE0-D3(BJ), which also gave the harmonic vibrations. That used x2c-TZVPPall on C and H, and the energies' basis on other atoms.", "energies": "Single points on those structures, each with a search for lower electronic states, in x2c-TZVPPall (quadruple zeta from K on) with added diffuse functions, and with no counterpoise correction. Open shells are unrestricted, and so is a singlet where that lowers it. Each species has the spin that is lowest in ωB97M-V, which is the main method. ωB97M(2) is a double hybrid.", "CCSD(T)": "On restricted Hartree–Fock orbitals, in x2c-TZVPPall, plus MP2's change on going to x2c-QZVPPall with added diffuse functions. Hf to Hg instead have cc-pwCVTZ-PP and cc-pwCVQZ-PP, with core potentials. The valence is correlated, with any shells just under it, and the rest is frozen. It isn't extrapolated to a complete basis.", "thermal_terms": "An ideal gas at 1 bar, of rigid rotors with PBE0-D3(BJ)'s unscaled harmonic vibrations. The entropy of modes under about 100 cm⁻¹ is damped by Grimme's formula. Only one conformer counts, so entropies and free energies of floppy molecules are rough. All the methods share these terms, and the spin–orbit shift.", "charges_and_bond_orders": "Intrinsic charges and spin populations come from the DFT code's own form of intrinsic atomic orbitals, and bond orders are Wiberg–Mayer indices in similar orbitals.", "spin_orbit_coupling": "Only degenerate radicals' first-order lowering is counted, from their PBE0 orbitals, or for a free atom from the DFT code's built-in PBE atom."}, "check_against_measurements": "This kind of step is unchecked, as the check had no such case. On 16 measured enthalpies of reductive elimination (of H2, CH4, SiH4 or a halogen, mostly from groups 13 and 14), ωB97M-V is off by a mean of 11 kJ/mol (3.7%), and passes the marks that were set beforehand.", "check_of_the_search": "Of 139 random reactions that were searched again, with 2.5 times the effort and other random starts, 0 of 263 species and 2 of 32 saddles came out over 4 kJ/mol lower. The largest fall in a barrier was 41 kJ/mol (13%). The reaction enthalpies moved by a mean of 0.1 kJ/mol (0.04%). That leaves out 1 whose repeat hadn't ended.", "products_less_reactants": {"enthalpy_at_298_K_kJ_per_mol": {"ωB97M-V": 78.8, "PBE0-D3(BJ)": 90.3, "r²SCAN-D4": 81.7, "ωB97M(2)": 80.7, "CCSD(T)": 76.0}, "agreement": "The 5 values agree on its sign. They span 14 kJ/mol, or 18% of ωB97M-V's.", "its_parts_kJ_per_mol": {"ωB97M-V electronic energy": 88.6, "spin–orbit shift": 0.0, "PBE0-D3(BJ) zero-point energy": -12.9, "heating to 298 K": 3.1}, "PBE0-D3(BJ)_entropy_at_298_K_J_per_mol_K": 168, "ωB97M-V_Gibbs_energy_at_1_bar_kJ_per_mol": {"298 K": 29, "500 K": -6, "700 K": -41}, "D3(BJ)_dispersion's_part_of_PBE0's_value_kJ_per_mol": 16.9}, "barrier": {"path": "One step, in the reactant's spin, in which a hydrogen moves from the alkyl group's second carbon to the ligand's donor atom, whose bond to that group breaks. No other mechanism was searched, and one may be faster.", "search": "It's the lowest found in 48 tries with the learned potential OrbMol-v2, refined in PBE0-D3(BJ). Only the potential's own saddle, which lies close by, was followed downhill to both sides.", "check_against_measurements": "This kind of step is unchecked, as the check had no such case. A check on 9 measured activation energies (of β-hydride elimination from alkyls of B, Al and Ga, and of the decay of SiH4, Si2H6 and GeH4) missed its marks, as only 5 gave a saddle in PBE0. With ωB97M-V added for such saddles, 9 of the same cases give one, and ωB97M-V is off by a mean of 10 kJ/mol (6.3%), and most on Si2H6, whose saddle lies under its products. Its changes between like molecules are 83% off, and too few are clear for a verdict.", "from_the_separate_reactants_to_the_saddle_without_tunnelling": {"enthalpy_at_298_K_kJ_per_mol": {"ωB97M-V": 282.3, "PBE0-D3(BJ)": 273.5, "r²SCAN-D4": 259.9, "ωB97M(2)": 280.5, "CCSD(T)": 276.4}, "agreement": "The 5 values agree on its sign. They span 22 kJ/mol, or 8% of ωB97M-V's.", "its_parts_kJ_per_mol": {"ωB97M-V electronic energy": 297.6, "spin–orbit shift": 0.0, "PBE0-D3(BJ) zero-point energy": -14.6, "heating to 298 K": -0.7}, "PBE0-D3(BJ)_entropy_at_298_K_J_per_mol_K": -5, "ωB97M-V_Gibbs_energy_at_1_bar_kJ_per_mol": {"298 K": 284, "500 K": 284, "700 K": 283}, "D3(BJ)_dispersion's_part_of_PBE0's_value_kJ_per_mol": -3.5}, "saddle_in_PBE0-D3(BJ)": {"imaginary_wavenumber_cm⁻¹": 900, "breaking": [{"bond": "C–H", "length_Å": 1.766, "order": 0.26}, {"bond": "N–C", "length_Å": 1.561, "order": 0.84}], "forming": [{"bond": "N–H", "length_Å": 1.129, "order": 0.6}], "moving_hydrogen's_intrinsic_charge_e": 0.28, "centre's_intrinsic_charge_e": 0.35, "atoms_Å": "S 0.000 0.000 0.000; C 0.438 -1.948 2.449; C 1.575 -1.365 1.642; N 1.258 -0.059 1.063; C 2.437 0.759 0.773; C 2.118 2.222 0.572; H -0.450 -2.100 1.836; H 0.172 -1.284 3.272; H 0.734 -2.914 2.862; H 2.439 -1.211 2.293; H 1.900 -2.065 0.859; H 3.101 0.652 1.634; H 2.976 0.351 -0.095; H 1.622 2.633 1.453; H 3.042 2.777 0.403; H 1.465 2.382 -0.285; C 2.611 -0.682 -2.819; C 1.383 0.101 -2.563; N 0.708 -0.796 -1.477; C -0.227 -1.761 -2.098; C -0.503 -2.966 -1.230; H 3.544 -0.158 -2.630; H 2.638 -1.231 -3.757; H 1.714 -1.306 -1.432; H 1.528 1.071 -2.091; H 0.658 0.211 -3.373; H -1.146 -1.232 -2.361; H 0.259 -2.069 -3.027; H -1.144 -3.666 -1.769; H -1.004 -2.689 -0.304; H 0.426 -3.483 -0.983"}}, "rates": {"method": "Transition-state theory for this one path, with no tunnelling or recrossing. It's capped where the step or its reverse would outrun the collisions of hard spheres 5 Å across. It's the forward rate alone, in the high-pressure limit, so a small molecule at a reactor's pressure can be far slower, and a surface far faster. The rates aren't checked against measurements, and an error of 10 kJ/mol changes one 8-fold at 300 °C. The methods share their entropies, whose error can be tenfold too, and isn't in the spread.", "200 °C": {"log10_of_the_rate_per_s": {"ωB97M-V": -18.3, "PBE0-D3(BJ)": -17.3, "r²SCAN-D4": -15.8, "ωB97M(2)": -18.1, "CCSD(T)": -17.7}, "spread_across_methods_in_powers_of_ten": 2.5, "in_ωB97M-V": {"set_by": "the saddle", "ΔH_kJ_per_mol": 283, "log10_of_the_prefactor_of_exp(−ΔH/RT)_per_s": 12.9}}, "300 °C": {"log10_of_the_rate_per_s": {"ωB97M-V": -12.7, "PBE0-D3(BJ)": -11.9, "r²SCAN-D4": -10.7, "ωB97M(2)": -12.6, "CCSD(T)": -12.2}, "spread_across_methods_in_powers_of_ten": 2.0, "in_ωB97M-V": {"set_by": "the saddle", "ΔH_kJ_per_mol": 283, "log10_of_the_prefactor_of_exp(−ΔH/RT)_per_s": 13.0}}, "400 °C": {"log10_of_the_rate_per_s": {"ωB97M-V": -8.8, "PBE0-D3(BJ)": -8.1, "r²SCAN-D4": -7.1, "ωB97M(2)": -8.7, "CCSD(T)": -8.4}, "spread_across_methods_in_powers_of_ten": 1.7, "in_ωB97M-V": {"set_by": "the saddle", "ΔH_kJ_per_mol": 283, "log10_of_the_prefactor_of_exp(−ΔH/RT)_per_s": 13.1}}}, "species": [{"species": "S(NEt2)2", "name": "bis(diethylamido)sulfur", "formula": "C8H20N2S", "spin": "singlet", "starts_relaxed": {"by the learned potential": 48, "by DFT, until clearly higher": 2}, "in_PBE0-D3(BJ)": {"bonds_to_the_centre": [{"ligand": "NEt2", "count": 1, "distances_Å": {"S–N": 1.683}, "bond_order": 0.96, "relaxed_force_constant_N_per_m": 310, "ligand's_intrinsic_charge_e": -0.19}, {"ligand": "NEt2", "count": 1, "distances_Å": {"S–N": 1.672}, "bond_order": 0.95, "relaxed_force_constant_N_per_m": 321, "ligand's_intrinsic_charge_e": -0.21}], "angles_degrees": {"N–S–N": [107]}, "centre's_charge_e": {"intrinsic": 0.4, "Bader": 0.89}, "dipole_moment_D": 1.81, "highest_filled_level_eV": -6.28, "orbital_gap_eV": 6.06, "zero_point_energy_kJ_per_mol": 734.2, "entropy_at_298_K_J_per_mol_K": 506, "strongest_harmonic_infrared_bands_[cm⁻¹,km/mol]": [[1401, 88], [2980, 91], [3047, 82], [3124, 70], [3132, 94]], "atoms_Å": "S 0.000 0.000 0.000; C -0.135 -2.062 2.364; C 1.178 -1.636 1.747; N 1.150 -0.286 1.195; C 2.488 0.236 0.942; C 2.521 1.730 0.711; H -0.936 -2.091 1.625; H -0.432 -1.367 3.150; H -0.034 -3.058 2.799; H 1.954 -1.644 2.517; H 1.497 -2.361 0.981; H 3.089 -0.003 1.824; H 2.957 -0.292 0.097; H 2.086 2.259 1.561; H 3.553 2.062 0.586; H 1.960 2.012 -0.179; C 2.348 -0.958 -2.906; C 1.056 -0.283 -2.483; N 0.427 -0.914 -1.334; C -0.309 -2.141 -1.592; C -1.703 -1.923 -2.157; H 3.081 -0.934 -2.097; H 2.777 -0.450 -3.773; H 2.186 -2.001 -3.182; H 1.249 0.757 -2.218; H 0.360 -0.262 -3.332; H 0.283 -2.753 -2.281; H -0.373 -2.705 -0.660; H -2.199 -2.878 -2.346; H -1.670 -1.372 -3.099; H -2.312 -1.356 -1.451"}}, {"species": "S(NHEt)(NEt2)", "name": "(diethylamido)(ethylamido)sulfur", "formula": "C6H16N2S", "spin": "singlet", "starts_relaxed": {"by the learned potential": 40, "by DFT, until clearly higher": 3}, "in_PBE0-D3(BJ)": {"bonds_to_the_centre": [{"ligand": "NHEt", "count": 1, "distances_Å": {"S–N": 1.67}, "bond_order": 0.97, "relaxed_force_constant_N_per_m": 337, "ligand's_intrinsic_charge_e": -0.21}, {"ligand": "NEt2", "count": 1, "distances_Å": {"S–N": 1.677}, "bond_order": 0.96, "relaxed_force_constant_N_per_m": 325, "ligand's_intrinsic_charge_e": -0.21}], "angles_degrees": {"N–S–N": [111]}, "centre's_charge_e": {"intrinsic": 0.41, "Bader": 0.91}, "dipole_moment_D": 2.51, "highest_filled_level_eV": -6.29, "orbital_gap_eV": 5.99, "zero_point_energy_kJ_per_mol": 587.1, "entropy_at_298_K_J_per_mol_K": 454, "strongest_harmonic_infrared_bands_[cm⁻¹,km/mol]": [[574, 118], [1160, 49], [2996, 59], [3122, 61], [3134, 66]], "atoms_Å": "S 0.000 0.000 0.000; C -3.881 0.222 0.979; C -2.440 0.688 1.001; N -1.554 -0.348 0.504; H -4.020 -0.656 1.615; H -4.184 -0.044 -0.035; H -4.545 1.005 1.349; H -2.308 1.557 0.353; H -2.170 1.006 2.017; H -1.658 -1.236 0.975; C 2.109 2.447 2.202; C 0.788 1.793 1.842; N 0.960 0.452 1.298; C 1.252 -0.570 2.293; C 2.049 -1.730 1.739; H 2.650 1.885 2.966; H 1.940 3.453 2.593; H 2.748 2.520 1.321; H 0.126 1.774 2.721; H 0.283 2.386 1.079; H 0.321 -0.934 2.756; H 1.819 -0.093 3.095; H 2.236 -2.469 2.521; H 3.008 -1.383 1.351; H 1.514 -2.220 0.925"}}, {"species": "C2H4", "name": "ethylene", "formula": "C2H4", "smiles": "C=C", "spin": "singlet"}], "run_times": ["search over shapes, conformers and spins, with the learned potential OrbMol-v2, 3 runs (6 to 31 atoms): 14 to 213 s each on 4 vCPUs (AMD EPYC).", "PBE0-D3(BJ) relaxations and vibrations, in the DFT code (31 atoms): 196 s on 16 vCPUs (AMD EPYC).", "single points in four functionals, with PBE0's charges and bond orders, in the DFT code, 2 runs (31 atoms): 121 to 201 s each on 16 vCPUs (AMD EPYC).", "PBE0-D3(BJ) relaxations and vibrations, in the DFT code (25 atoms): 205 s on 8 vCPUs (AMD EPYC).", "single points in four functionals, with PBE0's charges and bond orders, in the DFT code (25 atoms): 155 s on 8 vCPUs (AMD EPYC).", "PBE0-D3(BJ) relaxations and vibrations, in the DFT code (6 atoms): 10 s on 4 vCPUs (AMD EPYC).", "single points in four functionals, with PBE0's charges and bond orders, in the DFT code (6 atoms): 17 s on 4 vCPUs (AMD EPYC).", "CCSD(T) in a triple-zeta basis, and MP2 in a quadruple-zeta one, in the DFT code, 2 runs (31 atoms): 45 to 47 s each on one H200.", "CCSD(T) in a triple-zeta basis, and MP2 in a quadruple-zeta one, in the DFT code (25 atoms): 520 s on 32 vCPUs (AMD EPYC).", "CCSD(T) in a triple-zeta basis, and MP2 in a quadruple-zeta one, in the DFT code (6 atoms): 5 s on 4 vCPUs (AMD EPYC).", "search for the saddle point, with the learned potential OrbMol-v2 (31 atoms): 1,093 s on 4 vCPUs (AMD EPYC).", "PBE0-D3(BJ) saddle search and vibrations, in the DFT code (31 atoms): 144 s on 16 vCPUs (AMD EPYC)."]}